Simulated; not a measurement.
{"formula": "SrBeUN3", "space_group": "P2_1/m", "property": "magnetic ground state among collinear orders", "method": {"name": "r²SCAN", "program": "dft", "known_error": "On compounds of Ce, Yb and the actinides in our tests, it told rightly whether a magnet has a net moment or is an antiferromagnet in 29 of 41, and gave moments to 30 of 43 that have no magnetic order. Its competing phases and elements may have used any of our builds. Put on one zero, their energies agreed within 0.13 meV per atom in nine of ten, but about one magnetic run in fifty ended in another state."}, "notes": ["The moments are spins alone, and a site's is that within a sphere whose radius is about 0.4 of its atom's shortest bond.", "The values with spin–orbit coupling rest on a further run, with no atom moved and the spins started along c. All the others leave it out. A small change in an actinide's spin doesn't show that the coupling matters little.", "A partly filled 5f shell has several states in r²SCAN, and a calculation can end in one that is up to 0.1 eV per atom above the lowest, with another gap and another ranking of the magnetic orders. In our tests against measurement, r²SCAN bound U₂N₃ too strongly, by 0.12 to 0.15 eV per atom, though it had UN's formation energy right.", "The moments on uranium are the spins alone, without the orbital moment, which opposes the spin and is usually as large or larger. The real moments on uranium, and their order, may be quite different, or they may vanish.", "r²SCAN puts the filled 5f levels of uranium too high and the empty ones too low, so the real gap may be much wider than r²SCAN's.", "With spin–orbit coupling a gap in r²SCAN is usually too narrow, so it needn't be nearer the real one than the gap without."], "caution": "Some of these results are doubtful; see the notes after them.", "values": {"magnetic_order": "antiferromagnetic", "kind_of_order_is_decided_in_this_method": true, "net_moment_μB_per_formula_unit": 0.0, "site_moments_μB": {"U": [0.9, -0.9]}, "with_spin_orbit": {"sizes_of_spin_moments_μB": {"U": 0.82}}, "without_it_on_the_same_k_points": {"sizes_of_spin_moments_μB": {"U": 0.9}}, "list_of_orders": [{"order": "the ground state's order (spins opposed in all of the U–U pairs at 3.43 Å, half at 3.53 Å, none at 7.12 Å and all at 7.33 Å)", "energy_meV_per_magnetic_atom": -13.0}, {"order": "spins opposed in all of the U–U pairs at 3.43 Å, half at 3.53 Å, none at 7.12 Å and none at 7.33 Å", "energy_meV_per_magnetic_atom": -12.9}, {"order": "spins opposed in all of the U–U pairs at 3.43 Å, half at 3.53 Å, all at 7.12 Å and all at 7.33 Å", "energy_meV_per_magnetic_atom": -12.7}, {"order": "spins opposed in all of the U–U pairs at 3.43 Å, half at 3.53 Å, all at 7.12 Å and none at 7.33 Å", "energy_meV_per_magnetic_atom": -12.6}, {"order": "parallel spins", "energy_meV_per_magnetic_atom": 0}]}, "structure": {"cell": {"a": 7.117, "b": 3.43, "c": 7.331, "beta": 103.44}, "sites": [["Sr", "2e", 0.2315, 0.25, 0.1871], ["Be", "2e", 0.5986, 0.25, 0.0681], ["U", "2e", 0.1756, 0.25, 0.6696], ["N", "2e", 0.4766, 0.25, 0.8437], ["N", "2e", 0.8432, 0.25, 0.1344], ["N", "2e", 0.8543, 0.25, 0.5458]], "relaxed_in": "r²SCAN", "starting_structure": "a calculated one from the Alexandria database"}, "ground_state": {"method": "r²SCAN", "program": "dft", "energy_above_hull_meV_per_atom": 35}, "notes_on_the_results": {"notes": ["By their coarse meshes of k-points, the list's energies can be several meV off.", "Spins are opposed in all of the U–U pairs at 3.43 Å and in half at 3.53 Å. The spins form alternating (011) layers, 3.1 Å apart.", "This is the lowest state found from 13 collinear starts. The list's distances and energies, per U, are from rougher runs with fewer k-points, on the structure relaxed from parallel spins. With the two compared states relaxed and with the full k-points, this state lies 13.3 meV per U below parallel spins. The list leaves out further states, from −1.9 up."]}}